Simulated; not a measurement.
{"formula": "VCuAu2", "space_group": "P4/mmm", "property": "magnetocrystalline anisotropy and orbital moments", "method": {"name": "r²SCAN with spin–orbit coupling, in the projected form, by second variation, summed by tetrahedra", "program": "dft", "known_error": "On 20 ferromagnetic metals in our tests, given their measured structures and orders, it had the measured easy direction for 16 and the anisotropy constant within a factor of two for 10, but another order can reverse its sign. r²SCAN has no unique form for spins that can tilt. On 60 random magnets with small cells, in the DFT code but with smearing, older PAW data and coarser k-meshes, the spin–orbit part in its multicollinear form, which we trust less, differed from the projected form's by a median of 21%, and had the other sign for 6. In the projected form, second variation came within 10% of self-consistent runs for 56 of the 58 of those that had both."}, "notes": ["In the calculated order, spins are opposed in all of the V–V pairs at 2.87 Å and in none at 4.06 Å. The real crystal's pattern can be another.", "With so heavy an element, second variation can be a third off a self-consistent result.", "The anisotropy is for 0 K, and includes the dipolar energy. We haven't tested the orbital moments against measurements.", "The remaining notes are on the crystal's structure and ground state.", "r²SCAN can give a metal moments that are too large, or that the real one lacks, and can choose the wrong order."], "structure": {"cell": {"a": 2.868, "c": 7.417}, "sites": [["V", "1a", 0, 0, 0], ["Cu", "1b", 0, 0, 0.5], ["Au", "2h", 0.5, 0.5, 0.2604]], "relaxed_in": "r²SCAN", "starting_structure": "a calculated one from the Alexandria database"}, "values": {"anisotropy_constant_MJ_per_m3": -0.78, "anisotropy_energy_meV_per_magnetic_atom": -0.3, "easy_plane_at_right_angles_to": "c", "direction_is_clear_of_the_k_point_error": true, "orbital_moments_μB": {"spins along c": {"V": 0.005}, "spins along a": {"V": 0.014}}}, "ground_state": {"method": "r²SCAN", "program": "dft", "energy_above_hull_meV_per_atom": 13, "magnetic_order": "antiferromagnetic"}, "notes_on_the_results": {"notes": ["Spin–orbit coupling is added to the collinear state by second variation. In r²SCAN the spin moments within atomic spheres are V ±2.01 μB.", "The spins lie in the plane at right angles to c. Along c they cost 0.296 meV per magnetic atom more, so K = −0.78 MJ/m³, to within about 0.05 from the k-points and how they are summed.", "In meV per magnetic atom, the energy along a less that along c is made of −0.331 from spin–orbit coupling in second variation with smearing, +0.013 from removing the smearing and +0.022 from the dipolar fields between the atoms (without a sample's shape). Half the change in each element's spin–orbit energy is V +0.020, Cu −0.016, Au −0.300. That splits what two elements cause together equally between them, and would add up to the first part if second order were exact.", "Orbital moments are means over a site's atoms, projected on orthogonalised (Löwdin) atomic orbitals, in second variation, and positive where parallel to the atom's spin.", "The dipolar part is summed over the spin density of the run without spin–orbit coupling. It leaves out each atom's field on itself, taking an atom to be all the points that lie nearest to it. With touching spheres as the atoms, it would be +0.023 meV per magnetic atom, in place of +0.022.", "In its projected form, r²SCAN sees the spin density only along the direction that is being tested, so a tilt of the spins away from that direction has no exchange field.", "The finest k-mesh has 3,240 points. The directions' energies are summed on it by tetrahedra, which have no smearing but converge more slowly with the k-mesh. The density, the spin and orbital moments and the elements' shares have a Gaussian smearing of 0.1 eV. The PAW data and the cutoff, of 495 eV, are the defaults of the DFT code."]}, "run_times": {"this_property": ["r²SCAN single point (8 atoms, 405 k-points, spin-polarised): 21 s on 4 vCPUs (Intel Xeon).", "NumPy and SciPy, dipolar sum over the spin density: 4 s on 4 vCPUs (Intel Xeon).", "r²SCAN single point with force-theorem magnetic anisotropy, continued from the converged state (8 atoms, 405 k-points, 3,240-point k-mesh for the non-self-consistent bands, spin-polarised): 3.9 min on 4 vCPUs (Intel Xeon).", "Together these used 17 vCPU-minutes."]}}